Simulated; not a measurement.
{"formula": "W8Fe", "space_group": "I4/mmm", "property": "electric field gradients and quadrupole couplings", "method": {"name": "r²SCAN", "program": "dft", "known_error": "In our tests on 74 crystals, none a known magnet or with a U, 83 quadrupole couplings lay typically 10% from the measured ones, but small ones can be far off, and in four salts with nearly degenerate d orbitals Fe's Mössbauer splittings were mostly 1.6 to 3 times too large."}, "notes": ["The gradients are for atoms at rest. Vzz is the tensor's principal value of largest size. A site's number counts its element's sites in the structure's order.", "Spin–orbit coupling is left out, which can move the gradients at and beside W. In our tests it moved some heavy elements' by next to nothing, and Bi's in Bi₂Se₃ by over half.", "We haven't compared a gradient at W1 and W2 with measurement, so the known error doesn't cover it.", "The gradients are those of the magnetic state, whose order, uneven filling of the orbitals or slight distortion can give a site a gradient or an asymmetry that the structure's symmetry forbids. Where it makes a site's atoms differ, the largest is given.", "The remaining notes are on the crystal's structure and ground state.", "r²SCAN puts the magnetic metals Cr, Fe and Co too low in energy beside many of their compounds, so one that has been made can seem unstable, most of all where that element is among its competing phases.", "r²SCAN can give a metal moments that are too large, or that the real one lacks, and can choose the wrong order."], "caution": "Some of these results are doubtful; see the notes after them.", "structure": {"cell": {"a": 9.413, "c": 3.154}, "sites": [["W", "8h", 0.3353, 0.3353, 0], ["W", "8i", 0.3308, 0, 0], ["Fe", "2a", 0, 0, 0]], "relaxed_in": "r²SCAN", "starting_structure": "a calculated one from the Alexandria database"}, "values": {"sites": {"W1": {"Vzz_1e21_V_per_m2": -5.41, "asymmetry": 0.55}, "W2": {"Vzz_1e21_V_per_m2": 1.19, "asymmetry": 0.75}, "Fe": {"Vzz_1e21_V_per_m2": -0.66, "asymmetry": 0.0, "Vzz_axis": "along c"}}}, "ground_state": {"method": "r²SCAN", "program": "dft", "energy_above_hull_meV_per_atom": 92, "magnetic_order": "antiferromagnetic"}, "notes_on_the_results": {"notes": ["At Fe, a coarser mesh of k-points changes the gradient by 8%.", "By Löwdin's projections, Fe's d orbitals hold 6.59 electrons, and dxy + dx²−y² − (dxz + dyz)/2 − dz² is +0.01, with z along the axis of Vzz. These counts move charge from anions to cations, so they compare only between sites with like neighbours, and to about 0.03 electron. A positive imbalance makes Vzz more positive, but uneven p orbitals, which aren't counted, often outweigh it.", "At W1 and W2, a coarser mesh of k-points may change the gradient by up to a quarter, or by 0.04 × 10²¹ V/m² where it is small."]}, "run_times": {"this_property": ["r²SCAN single point with electric field gradients, 2 runs (18 atoms, spin-polarised): 20 s (324 k-points) and 75 s (650 k-points) on 16 vCPUs.", "r²SCAN single point (18 atoms, 324 k-points, spin-polarised): 73 s on 16 vCPUs (Intel Xeon).", "Together these used 45 vCPU-minutes."]}}